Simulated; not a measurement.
{"formula": "TlBi2", "space_group": "P6/mmm", "property": "surface energy and work function", "of": {"face": "(1 0 -1 0)", "terminations": ["Tl, with Bi at 1.64 Å beneath it as cut", "Bi, with Bi at 1.64 Å beneath it as cut"]}, "method": {"name": "r²SCAN+rVV10 on a slab", "program": "dft", "known_error": "In our r²SCAN tests, work functions were 0.2 eV too low on average and up to 0.7 (37 faces of 16 crystals), and five elements' mean surface energies within 21% of measurement; compounds' are untested."}, "notes": ["The surface stress is rough: in our test on one face of a metal, it went from 0.8 to 1.9 N/m with the mesh and the thickness.", "The cut breaks 31.4 Tl–Bi (3.68 Å) and 5.2 Bi–Bi (3.27 Å) bonds per nm², for the two new faces together.", "The slab's two sides differ, so its energy and stress are their means, and any pair of numbers is in the order of the terminations.", "The slab is bare and stoichiometric. A learned potential (PET-OMat) chose its cut and starting positions, from which r²SCAN+rVV10 relaxed it, with its middle held. A reconstruction may have been missed, and no other thickness was tried.", "The values leave out spin–orbit coupling."], "values": {"mean_surface_energy_J_per_m2": 0.47, "work_function_eV": [3.52, 4.26], "mean_tensile_surface_stress_averaged_over_directions_N_per_m": 0.0, "outer_atoms_move_out_from_slab_middle_A": [{"Tl": -0.22}, {"Bi": -0.28}]}, "structure": {"cell": {"a": 5.666, "c": 3.369}, "sites": [["Tl", "1a", 0, 0, 0], ["Bi", "2d", "1/3", "2/3", 0.5]], "relaxed_in": "r²SCAN+rVV10", "starting_structure": "a calculated one from the Materials Project", "slab": {"atoms": 9, "thickness_A": 14.7, "surface_cell": {"a": 3.37, "b": 5.67, "gamma": 90.0}}}, "ground_state": {"method": "r²SCAN+rVV10", "program": "dft", "energy_above_hull_meV_per_atom": 18, "magnetic_order": "none"}, "notes_on_the_results": {"notes": ["Another cut of this face gives 0.46 J/m²."]}, "run_times": {"this_property": ["The learned potential PET-OMat, first guess at the structure, which DFT may not use (3 atoms): 7 s on 4 vCPUs (AMD EPYC).", "The learned potential PET-OMat, screening and relaxations of candidate slabs, 4 runs (at most 112 atoms): from 29 s (1 face) to 2.1 min (11 faces) on 16 vCPUs (AMD EPYC), summing to 3.6 min.", "r²SCAN+rVV10 relaxation in a fixed cell, 5 runs (cell with vacuum): from 14 s (15 atoms, 49 k-points, 4 steps) to 62 s (30 atoms, 28 k-points, 7 steps) on 16 vCPUs (AMD EPYC), summing to 2.6 min.", "r²SCAN+rVV10 single point, 7 runs: from 12 s (15 atoms, 100 k-points, cell with vacuum) to 44 s (30 atoms, 60 k-points, cell with vacuum) on 16 vCPUs, summing to 2.4 min.", "r²SCAN+rVV10 single point, 3 runs (3 atoms): from 11 s (2,000 k-points) to 39 s (2,400 k-points) on 4 vCPUs (Intel Xeon), summing to 83 s.", "Together these used 2.4 vCPU-hours.", "These runs were for 5 cuts of its faces together."]}}